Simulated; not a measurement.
{"material": "amorphous B₅₇C₂₅N₁₈ at 1.877 g/cm³", "nominal_atomic_percent": {"B": 57.0, "C": 25.0, "N": 18.0}, "how_its_cells_were_made": "Learned potentials (NEPs) cooled 6 melts of about 100 atoms (starting temperature 3400 to 4100 K) at 7.4 to 130 K/ps, at the stated density. Of several coolings of each, the amorphous one of lowest energy was annealed by the learned potential PET-MAD. The amorphous ones were 5 from NEP89. VASP, in r²SCAN+rVV10 without spin, then relaxed each glass's atoms at 0 K. Springs hindered gas molecules from forming while it was hot. The density is an input. So fast a quench leaves far more dangling bonds than a real film has, and the composition may really crystallise or unmix.", "remarks": ["Some of these results are doubtful; see the notes after them."], "cell": "Number 2 of 5. One cell's values scatter about the glass's.", "atoms_in_the_cell": {"B": 58, "C": 25, "N": 18}, "structure": {"method": "A learned potential's quench, last relaxed in r²SCAN+rVV10 by our DFT code.", "cubic_cell_side_angstrom": 10.143, "positions_angstrom": {"B": [[9.14, 2.93, 2.92], [7.89, 7.95, 9.94], [2.41, 6.02, 7.97], [0.37, 7.04, 1.01], [1.37, 7.53, 8.26], [7.53, 1.6, 9.5], [0.39, 0.76, 3.94], [5.11, 9.62, 3.68], [2.5, 8.74, 7.37], [10.08, 2.11, 9.83], [5.19, 1.03, 0.07], [9.86, 6.53, 9.29], [3.54, 2.4, 6.77], [1.56, 7.02, 3.38], [5.06, 4.76, 7.6], [2.96, 3.56, 1.67], [6.6, 9.07, 7.9], [9.3, 0.9, 7.88], [9.21, 9.39, 5.52], [6.81, 0.11, 0.09], [4.93, 4.18, 0.11], [8.38, 6.69, 1.88], [8.81, 7.09, 4.87], [2.85, 5.0, 3.85], [2.83, 6.84, 5.5], [6.26, 2.4, 0.68], [1.32, 2.5, 5.47], [6.02, 0.91, 1.54], [2.63, 5.19, 9.66], [0.97, 5.57, 0.41], [0.52, 4.79, 2.66], [7.28, 4.28, 1.5], [4.11, 6.75, 7.85], [5.62, 8.77, 1.01], [8.65, 7.87, 7.31], [2.43, 2.4, 3.21], [1.22, 3.82, 6.82], [2.6, 0.7, 5.49], [1.37, 8.85, 5.06], [1.19, 0.16, 8.82], [7.67, 1.62, 1.4], [0.64, 0.18, 7.15], [9.92, 8.49, 3.16], [9.83, 4.5, 4.92], [6.69, 5.73, 3.31], [6.11, 0.63, 8.71], [1.98, 1.15, 0.84], [8.03, 9.12, 2.25], [4.95, 0.24, 6.12], [6.12, 7.08, 8.14], [3.08, 8.83, 10.05], [4.2, 0.21, 1.2], [9.74, 3.37, 0.81], [0.04, 6.07, 6.78], [1.91, 8.93, 1.83], [1.16, 5.63, 8.93], [5.89, 2.21, 9.16], [5.03, 5.83, 5.4]], "C": [[8.43, 0.61, 2.42], [5.25, 9.86, 2.23], [2.86, 7.28, 7.01], [1.88, 9.67, 6.29], [5.18, 3.55, 8.66], [0.12, 9.42, 4.33], [1.75, 1.49, 4.35], [5.35, 6.13, 7.0], [7.21, 8.86, 0.84], [2.71, 9.91, 1.17], [1.15, 5.15, 7.42], [7.49, 7.92, 8.36], [4.52, 8.17, 0.01], [4.43, 3.44, 7.49], [4.88, 7.37, 9.06], [5.86, 10.1, 7.34], [3.46, 4.39, 0.42], [9.35, 0.27, 6.64], [0.92, 7.92, 2.2], [8.56, 7.74, 3.05], [9.05, 7.0, 0.35], [2.04, 8.95, 8.88], [9.33, 1.38, 3.17], [8.35, 3.11, 1.56], [9.95, 7.25, 7.82]], "N": [[2.34, 2.21, 1.73], [6.03, 5.7, 4.4], [3.87, 1.21, 6.08], [9.7, 4.14, 3.51], [9.51, 5.86, 5.45], [2.14, 2.72, 6.68], [7.44, 5.63, 2.12], [8.55, 8.13, 5.82], [0.41, 4.5, 1.24], [3.57, 5.72, 4.93], [6.04, 3.83, 0.98], [2.0, 7.63, 4.61], [0.3, 3.49, 5.73], [1.1, 1.21, 9.83], [5.03, 9.55, 4.95], [3.11, 3.71, 3.17], [8.95, 1.7, 9.0], [1.62, 5.61, 3.28]]}}, "density": {"method": "It's an input.", "g_per_cm3": 1.88}, "pressure": {"method": "The static pressure at that density, in r²SCAN+rVV10 by our DFT code.", "known_error": "It was within 1.5 GPa of VASP's in 19 films. It depends on the quench, and isn't a prediction of a deposited film's stress.", "gpa": -3.4}, "thermal_conductivity": {"method": "Calculated by the harmonic theory of Allen and Feldman, in r²SCAN+rVV10 without spin, by our plane-wave PAW DFT code. That relaxed the cell's atoms again at its volume, to 0.003 eV/Å, and found its force constants by perturbation theory, at 500 eV and the k-point (¼, ¼, ¼). They were interpolated to 4×4×4 wavevectors, with the long-ranged forces of the Born charges. A mode's diffusivity sums its couplings to the others by the heat flux, and we gave that sum's delta function a Gaussian's standard deviation of 2.2 meV, which is four spacings of the lower half of the modes. The modes have Bose–Einstein statistics, and the structure is frozen at every temperature. Anharmonicity, the long free paths of sound waves, any electrons' heat and a film's interfaces are left out.", "known_error": "It failed its check, and can read far too low. For 17 films of silicon nitride, silicon and carbon at room temperature, it gave a median 0.7 of the measured value, and 0.4 to 1.0 for eight in ten. It told them apart no better than one constant does. Hydrogenated silicon came out at a third of the measured value, and a bulk diamond-like carbon at under a tenth. Three carbon films read 0.8 to 1.5 at room temperature, and 0.4 to 0.9 at 100 K.", "cautions": ["Some of these results are doubtful; see the notes after them."], "at_300_k_w_per_m_k": 1.32, "along_x_y_and_z_at_300_k_w_per_m_k": [1.11, 1.32, 1.52], "by_temperature_w_per_m_k": {"100 K": 0.381, "150 K": 0.657, "200 K": 0.914, "250 K": 1.13, "300 K": 1.32, "400 K": 1.58, "500 K": 1.75, "600 K": 1.86}, "notes_on_the_results": {"cautions": ["In this cell, halving or doubling the Gaussian changes the value at 100 K by 12%."]}}, "dielectric_response": {"method": "Perturbation theory in r²SCAN+rVV10 by our DFT code, on a shifted 2×2×2 mesh, with the ions' part from the harmonic modes at Γ. One soft mode can dominate that part in a cell.", "known_error": "These weren't checked against measurements, and defect levels in a quenched cell's gap can inflate them. In 16 cells the electronic constant was a median 7% above that of a method in VASP, and the static one 11%.", "electronic_dielectric_constant": 5.94, "static_dielectric_constant": 8.43, "mean_born_charges_e": {"B": 1.46, "C": -1.64, "N": -2.42}}, "notes_on_the_results": {"remarks": ["1 of the 6 melts ended with crystallites or stacked layers, and is left out."]}, "run_times": ["r²SCAN+rVV10 relaxation, perturbation theory with a field and Allen–Feldman sums in our DFT code (101 atoms): 541 s on 16 vCPUs (AMD EPYC)."]}